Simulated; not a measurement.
{"material": "amorphous Si₆₂C₃₈ at 2.430 g/cm³", "nominal_atomic_percent": {"C": 38.0, "Si": 62.0}, "how_its_cells_were_made": "Learned potentials (NEPs) cooled 6 melts of about 100 atoms (starting temperature 3300 to 3500 K) at 7.7 to 120 K/ps, at the stated density. Of several coolings of each, the amorphous one of lowest energy was annealed by the learned potential PET-MAD. The amorphous ones were 6 from the NEP fitted to PBEsol. VASP, in r²SCAN+rVV10 without spin, then relaxed each glass's atoms at 0 K. Springs hindered gas molecules from forming while it was hot. The density is an input. So fast a quench leaves far more dangling bonds than a real film has, and the composition may really crystallise or unmix.", "cell": "Number 2 of 6. One cell's values scatter about the glass's.", "atoms_in_the_cell": {"C": 38, "Si": 62}, "structure": {"method": "A learned potential's quench, last relaxed in r²SCAN+rVV10 by our DFT code.", "cubic_cell_side_angstrom": 11.452, "positions_angstrom": {"C": [[3.98, 3.77, 0.89], [2.83, 3.14, 9.38], [2.68, 9.8, 3.24], [8.53, 4.54, 3.04], [0.25, 3.92, 9.06], [9.69, 5.7, 8.53], [6.98, 4.06, 0.33], [3.68, 0.42, 7.53], [10.97, 3.06, 3.73], [11.15, 5.91, 2.61], [5.74, 1.87, 8.49], [3.78, 0.19, 10.41], [1.55, 9.64, 0.57], [1.56, 10.17, 5.98], [0.88, 1.43, 7.43], [9.48, 2.15, 0.98], [8.13, 1.51, 3.57], [8.66, 2.86, 9.44], [8.44, 7.5, 3.05], [1.55, 4.0, 6.0], [0.72, 1.01, 10.58], [4.19, 8.45, 5.87], [1.96, 1.23, 4.66], [0.83, 3.22, 0.81], [1.15, 7.15, 10.0], [2.32, 3.96, 3.08], [10.49, 0.28, 5.02], [2.49, 6.91, 1.71], [2.29, 0.9, 1.77], [1.47, 7.3, 4.87], [9.39, 5.37, 0.11], [10.15, 5.93, 5.46], [0.7, 0.61, 2.19], [10.69, 8.99, 6.68], [11.23, 9.09, 3.3], [9.85, 3.08, 6.65], [9.94, 0.19, 8.18], [1.07, 6.5, 7.39]], "Si": [[6.97, 3.29, 8.56], [3.52, 5.23, 2.29], [8.76, 3.51, 11.24], [1.49, 3.2, 7.8], [2.57, 8.94, 4.99], [5.39, 0.92, 6.81], [8.69, 11.44, 4.38], [7.98, 3.75, 6.39], [3.08, 0.26, 3.43], [7.27, 10.69, 6.28], [4.3, 8.36, 7.82], [11.0, 6.19, 0.76], [0.85, 9.63, 7.65], [5.79, 9.57, 1.37], [4.46, 6.51, 5.77], [9.53, 6.04, 3.63], [8.69, 6.32, 10.02], [5.67, 2.84, 1.06], [9.95, 3.79, 8.45], [2.18, 11.45, 11.44], [6.45, 7.1, 7.0], [0.87, 7.28, 3.12], [11.33, 1.59, 0.77], [9.27, 2.77, 2.89], [3.67, 4.52, 10.59], [4.71, 1.68, 4.6], [0.3, 0.27, 8.83], [10.53, 1.28, 6.7], [0.52, 4.16, 2.54], [0.95, 10.16, 2.32], [4.34, 10.59, 8.82], [8.76, 5.9, 6.87], [6.05, 8.83, 5.47], [2.59, 3.01, 4.69], [9.32, 9.17, 2.86], [2.12, 0.45, 6.38], [2.13, 5.83, 6.02], [7.0, 4.25, 4.16], [5.35, 5.94, 3.65], [11.39, 7.26, 6.09], [9.35, 8.76, 10.14], [10.99, 4.03, 5.45], [5.4, 0.44, 0.06], [1.83, 6.14, 11.44], [9.27, 9.86, 7.74], [11.29, 10.01, 5.16], [0.17, 5.83, 8.86], [8.77, 0.56, 0.23], [6.34, 4.97, 10.17], [0.21, 8.37, 11.12], [8.3, 9.75, 0.71], [3.08, 8.77, 1.57], [3.91, 1.64, 9.04], [1.14, 2.92, 10.39], [6.46, 2.21, 3.25], [8.0, 5.31, 1.44], [6.62, 7.96, 3.3], [8.75, 0.96, 9.39], [6.48, 0.3, 9.33], [2.51, 2.79, 1.58], [0.24, 1.3, 3.93], [2.0, 7.77, 8.44]]}}, "density": {"method": "It's an input.", "g_per_cm3": 2.43}, "pressure": {"method": "The static pressure at that density, in r²SCAN+rVV10 by our DFT code.", "known_error": "It was within 1.5 GPa of VASP's in 19 films. It depends on the quench, and isn't a prediction of a deposited film's stress.", "gpa": -9.8}, "thermal_conductivity": {"method": "Calculated by the harmonic theory of Allen and Feldman, in r²SCAN+rVV10 without spin, by our plane-wave PAW DFT code. That relaxed the cell's atoms again at its volume, to 0.003 eV/Å, and found its force constants by perturbation theory, at 500 eV and the k-point (¼, ¼, ¼). They were interpolated to 4×4×4 wavevectors. The long-ranged forces of the Born charges are left out in this cell, where the filled and empty levels at that k-point, which may be a defect's, lie within 0.5 eV, and the levels there are smeared by 0.05 eV. A mode's diffusivity sums its couplings to the others by the heat flux, and we gave that sum's delta function a Gaussian's standard deviation of 1.4 meV, which is four spacings of the lower half of the modes. The modes have Bose–Einstein statistics, and the structure is frozen at every temperature. Anharmonicity, the long free paths of sound waves, any electrons' heat and a film's interfaces are left out.", "known_error": "It failed its check, and can read far too low. For 17 films of silicon nitride, silicon and carbon at room temperature, it gave a median 0.7 of the measured value, and 0.4 to 1.0 for eight in ten. It told them apart no better than one constant does. Hydrogenated silicon came out at a third of the measured value, and a bulk diamond-like carbon at under a tenth. Three carbon films read 0.8 to 1.5 at room temperature, and 0.4 to 0.9 at 100 K.", "cautions": ["Some of these results are doubtful; see the notes after them."], "at_300_k_w_per_m_k": 0.908, "along_x_y_and_z_at_300_k_w_per_m_k": [0.799, 0.888, 1.04], "by_temperature_w_per_m_k": {"100 K": 0.424, "150 K": 0.631, "200 K": 0.765, "250 K": 0.851, "300 K": 0.908, "400 K": 0.975, "500 K": 1.01, "600 K": 1.03}, "notes_on_the_results": {"cautions": ["In this cell, halving or doubling the Gaussian changes the value at 100 K by 17%."]}}, "notes_on_the_results": {"remarks": ["The cells that count have small voids, as 2% of their volume lies over 2.5 Å from any atom."]}, "run_times": ["r²SCAN+rVV10 relaxation, perturbation theory and Allen–Feldman sums in our DFT code (100 atoms): 596 s on 16 vCPUs (AMD EPYC)."]}